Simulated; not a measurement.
{"formula": "Li3CrU3S8", "space_group": "R-3m", "property": "band gap", "method": {"name": "HSE06, without phonons or spin–orbit coupling", "program": "dft", "known_error": "In our tests HSE06 and r²SCAN disagreed on which magnets are half-metals, as on Co₂MnSi and Co₂FeSi, and we have no test of one spin's gap against measurement."}, "notes": ["HSE06 exaggerates a metal's splitting of the spins, and can make a half-metal of one that really has no such gap, or no moments.", "The calculation keeps the crystal's symmetry, so it could miss a gap that needs orbitals or charges to order, or atoms to pair.", "The remaining notes are on the crystal's structure and ground state.", "A partly filled 5f shell has several states in r²SCAN, and a calculation can end in one that is up to 0.1 eV per atom above the lowest, with another gap and another ranking of the magnetic orders.", "The ground state's moments on uranium are the spins alone, without the orbital moments that spin–orbit coupling brings. The real moments on uranium, and their order, may be quite different, or they may vanish.", "r²SCAN puts the filled 5f levels of uranium too high and the empty ones too low, which can close a gap, and then makes its magnetic order unreliable.", "Without a U, r²SCAN can turn an insulating sulfide or selenide with moments into a metal, as r²SCAN did GaV₄S₈ in our tests, though most such metals had no gap in HSE06 either.", "r²SCAN can give a metal moments that are too large, or that the real one lacks, and can choose the wrong order."], "caution": "The crystal's structure or ground state is in some doubt; see the notes after the results.", "structure": {"cell": {"a": 7.775, "c": 18.402}, "sites": [["Li", "9d", 0.5, 0, 0.5], ["Cr", "3a", 0, 0, 0], ["U", "9e", 0.5, 0, 0], ["S", "6c", 0, 0, 0.2474], ["S", "18h", 0.1521, 0.8479, 0.0787]], "relaxed_in": "r²SCAN", "starting_structure": "a calculated one from the Alexandria database"}, "values": {"band_gap_eV": 0.0, "gap_of_one_spin_eV": 3.25}, "ground_state": {"method": "r²SCAN", "program": "dft", "energy_above_hull_meV_per_atom": 53, "band_gap_eV": 0.0, "band_gap_with_spin_orbit_eV": 0.0, "magnetic_order": "ferromagnetic", "kind_of_order_is_decided_in_this_method": false}, "notes_on_the_results": {"notes": ["It is a half-metal in HSE06: the minority spin has a gap of 3.25 eV, with the Fermi level about 2.5 eV above the gap's lower edge.", "In r²SCAN it is a half-metal too.", "The remaining notes are on the crystal's structure and ground state.", "The magnetic order is undecided, since the lowest states are too close to rank with confidence.", "The Cr ions lie on a symmetry axis and, by a rough count from the net moment, may have their d level partly filled, and no run started from a Jahn–Teller distortion that alternates from ion to ion. So r²SCAN could have missed a gap that needs such a distortion, or an order of the orbitals or charges."]}, "run_times": {"this_property": ["HSE06 single point with band energies (15 atoms, 4×4×4 k-mesh, bands at 9 k-points, spin-polarised): 43 min on 16 vCPUs (Intel Xeon).", "HSE06 single point with band energies (15 atoms, 4×4×4 k-mesh, bands at 9 k-points, spin-polarised): 5.5 min on 32 vCPUs (Intel Xeon).", "PBEsol+U single point, 7 runs (15 atoms, 2×2×2 k-mesh, spin-polarised): 16 to 34 s each on 4 vCPUs (Intel Xeon), summing to 3.0 min.", "PBEsol+U search for the lowest filling of the orbitals (15 atoms, 2×2×2 k-mesh, spin-polarised, light settings): 79 s on 4 vCPUs (Intel Xeon).", "HSE06 single point with band energies, with its SCF unconverged, 4 runs (15 atoms, 4×4×4 k-mesh, bands at 9 k-points, spin-polarised): 1.9 to 3.1 min each on 32 vCPUs (Intel Xeon), summing to 9.6 min.", "Together these used 20 vCPU-hours."]}}